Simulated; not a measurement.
{"formula": "CdZnSi2P4", "space_group": "I-4", "property": "band gap", "method": {"name": "HSE06, without phonons or spin–orbit coupling, but for the values that name the coupling", "program": "dft", "known_error": "In our tests on 150 semiconductors to which it gave 1 to 4 eV, HSE06 missed the measured gap by 0.3 eV on average, and was up to about 1 eV too narrow in ionic ones."}, "structure": {"cell": {"a": 5.526, "c": 10.512}, "sites": [["Cd", "2a", 0, 0, 0], ["Zn", "2c", 0, 0.5, 0.25], ["Si", "2b", 0, 0, 0.5], ["Si", "2d", 0, 0.5, 0.75], ["P", "8g", 0.2184, 0.2384, 0.6304]], "relaxed_in": "r²SCAN", "starting_structure": "a calculated one from the Open Quantum Materials Database"}, "values": {"band_gap_eV": 2.13, "gap_type": "direct", "valence_top_at": "Γ", "conduction_bottom_at": "Γ", "least_direct_gap_eV": 2.13, "band_gap_with_spin_orbit_eV": 2.13}, "ground_state": {"method": "r²SCAN", "program": "dft", "energy_above_hull_meV_per_atom": 14, "band_gap_eV": 1.71, "magnetic_order": "none"}, "notes_on_the_results": {"notes": ["Spin–orbit coupling doesn't change the gap in r²SCAN on this structure, and so is taken not to change HSE06's."]}, "run_times": {"this_property": ["HSE06 single point with band energies (8 atoms, 4×4×4 k-mesh, bands at 1 k-point): 20 s on 16 vCPUs (AMD EPYC).", "r²SCAN+SOC single point with band energies (8 atoms, 4×4×4 k-mesh, with a search for the band edges): 36 s on 16 vCPUs (AMD EPYC).", "Together these used 15 vCPU-minutes.", "Of these, the runs added for a study of the band edges with spin–orbit coupling used 9.6 vCPU-minutes."]}}